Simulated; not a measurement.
{"material": "amorphous SiO₂/largely crystalline HfO₂ with an oxide layer of 75% In and 25% Ge", "family": "dipole layers between amorphous silica and largely crystalline hafnia", "design": {"dopant": "Ge", "codopant": "In", "share": 75}, "added_cations_1e14_per_cm2": {"Ge": 1.81, "In": 5.44}, "method": "Learned potentials made this structure. NEP89 quenched the two films, and PET-MAD relaxed them, and then, with every mass set to 25 u, melted the middle of the stack at 5000 K, held it at 3200 K for 4.5 ps, cooled it to 1400 K in 9 ps and then to 100 K, and relaxed it. r²SCAN at 500 eV (PAW, Γ point, dipole correction) then relaxed it for up to 12 steps, towards 0.12 eV/Å. Atoms tagged 0 stayed where the potentials put them, and those tagged 2 moved as one body. The undoped stacks' and crystalline oxides' values were calculated beforehand in the DFT code, with the same PAW files. A threshold shift is the vacuum step of a blank, which is the same stack with a layer of HfO₂, less this stack's.", "check_against_measurements": "This method missed its check: for six elements, differences between mean shifts were 0.32 V off, where 0.25 was allowed and predicting no change gives 0.44. That supports a large change's direction, and not its size. The other quantities are unchecked. No measured shift was compared for Ge. No measured shift was compared for In.", "limits": "There is no silicon channel, gate metal or fixed charge, and the layer was put at the interface by hand. The potentials have no explicit long-range electrostatics. PET-MAD's energies favour large dipoles more than r²SCAN's do, so it probably exaggerates differences between layers. The slab's free faces can set its gap. The melt's height is fixed by an assumed volume for each oxide, which the added thickness mostly repeats.", "note": "This is one small glass. Its step scatters from glass to glass by 0.6 to 1.2 V, depending on the layer, so only the mean of many is a prediction. A state's shares are as the DFT code divides it among the atoms, and another division would give other shares.", "zero_of_the_shifts": "The blank only adds HfO₂ to HfO₂, which should shift nothing, yet its vacuum step lies 0.26 ± 0.05 V from that of the stack with no layer, for an unknown cause. So the zero of these shifts is unsure by about that much, and those from the blank were mostly more negative than the measured ones. This layer's mean shift is negative from the blank and positive from the stack with no layer, so the calculation doesn't show which way it moves a threshold.", "threshold_shift_of_all_cells_V": {"mean": -0.143, "standard_error": 0.076, "cells": 127, "mean_from_the_stack_with_no_layer": 0.118}, "r2SCAN": {"vacuum_step_hafnia_less_silica_eV": -1.613, "slab_gap_eV": 3.284, "highest_filled_state_shares": {"O": 0.95, "Si": 0.0, "Hf": 0.05, "In": 0.0, "Ge": 0.0}, "lowest_empty_state_shares": {"O": 0.55, "Si": 0.02, "Hf": 0.05, "In": 0.36, "Ge": 0.02}, "threshold_shift_V": -0.227, "largest_force_left_eV_per_angstrom": 0.108, "dopants": {"Ge": {"effective_coordination_number": 3.99, "oxygen_bond_angstrom": 1.75, "share_of_its_oxygens_on_Si": 0.12, "share_of_its_oxygens_on_Hf": 0.75}, "In": {"effective_coordination_number": 4.5, "oxygen_bond_angstrom": 2.104, "share_of_its_oxygens_on_Si": 0.32, "share_of_its_oxygens_on_Hf": 0.68}}, "Si_O_Si_bridges": 42, "oxygens_on_one_Si": 12, "O_O_bonds": 0}, "structure_from_the_learned_potentials": {"cell_angstrom": [10.5, 10.5, 29.0], "elements": "O Si O Si O O Si Si O Si O Si O O O O Si O O O O Si Si O O O Si O O O O O Si O O O O Si O O O O Si O O Si Si Si O O O Si O O Si O O O O O O Si Si O O O O O Si Si Si Si O Hf O O Hf O O O Hf Hf O O O Hf O Hf O Hf O O Hf O O O O Hf O O O O O Hf Hf O O Hf Hf O O Hf Hf O Hf O O Hf O O O O O O O O Hf O Hf O Hf O O O O O O Hf O O O Hf Hf Hf In In O O O Ge In Ge O O O O O O O In O In In O O", "tags": "001110000111110001010111100110010101011101101011111100110110000000000011112222222112121111212222121111112121222222222121111222211122121211112111111111111111111111111", "positions_angstrom": [[10.264, 2.8, 5.312], [2.263, 7.018, 6.856], [2.336, 5.324, 17.684], [7.266, 0.226, 11.964], [4.281, 8.72, 9.889], [3.798, 2.827, 8.101], [10.419, 5.594, 7.352], [8.931, 3.667, 5.821], [3.517, 6.931, 5.853], [4.417, 5.945, 13.935], [6.257, 2.776, 9.378], [4.641, 2.529, 9.478], [7.687, 4.222, 11.215], [8.063, 4.163, 14.238], [2.628, 7.058, 8.437], [5.298, 7.05, 7.677], [6.586, 6.3, 8.269], [6.728, 10.08, 13.378], [7.691, 7.498, 8.334], [8.808, 6.468, 10.443], [1.378, 5.684, 6.673], [10.437, 0.574, 12.136], [7.889, 2.926, 15.236], [8.896, 2.474, 9.718], [0.622, 0.33, 10.693], [4.754, 1.205, 6.16], [3.985, 2.627, 6.497], [6.5, 9.925, 10.734], [0.196, 2.16, 12.462], [5.816, 10.239, 8.13], [1.142, 0.468, 5.942], [8.878, 0.108, 12.013], [9.658, 3.0, 8.382], [7.999, 3.578, 16.729], [2.437, 2.69, 5.948], [4.377, 4.886, 12.728], [10.167, 6.987, 8.128], [7.422, 5.794, 11.003], [4.07, 3.632, 10.489], [9.162, 1.874, 15.124], [7.506, 3.908, 5.034], [1.725, 8.415, 10.434], [5.238, 10.05, 9.689], [3.308, 9.922, 7.252], [0.635, 2.984, 16.834], [5.055, 7.336, 6.09], [0.653, 9.482, 9.826], [9.068, 7.477, 9.206], [6.322, 5.842, 9.786], [7.031, 1.8, 11.668], [9.642, 8.86, 9.784], [3.407, 4.751, 11.426], [1.452, 8.335, 6.348], [1.031, 9.946, 8.349], [3.043, 7.614, 9.9], [4.432, 0.967, 9.956], [5.306, 8.948, 5.866], [3.265, 6.242, 10.77], [6.93, 6.514, 12.313], [5.923, 6.235, 5.224], [10.247, 4.506, 8.534], [1.723, 9.815, 6.927], [6.281, 4.722, 5.796], [6.855, 5.044, 7.285], [4.933, 3.802, 5.868], [8.547, 2.899, 7.203], [9.44, 5.187, 6.13], [0.447, 2.175, 7.797], [0.943, 2.064, 6.227], [4.836, 10.209, 6.825], [1.199, 3.27, 13.05], [7.469, 2.817, 10.475], [1.944, 3.181, 19.26], [7.696, 4.158, 18.516], [0.567, 6.488, 23.902], [0.562, 8.93, 23.964], [9.316, 2.542, 23.541], [2.312, 6.537, 21.944], [4.062, 6.487, 23.901], [2.313, 1.29, 21.96], [2.312, 7.783, 23.533], [1.949, 4.295, 15.616], [5.706, 5.086, 18.051], [9.313, 9.262, 22.151], [8.955, 7.594, 14.249], [5.815, 2.542, 23.541], [4.027, 10.321, 20.21], [5.839, 0.952, 19.638], [8.888, 8.388, 19.049], [3.695, 9.166, 18.412], [5.81, 6.541, 21.943], [0.638, 10.111, 13.194], [0.566, 5.124, 22.425], [2.313, 4.008, 22.144], [7.564, 8.93, 23.966], [0.564, 3.686, 23.96], [7.58, 0.089, 20.309], [9.313, 7.786, 23.534], [9.532, 3.221, 19.278], [5.352, 7.939, 18.652], [7.578, 5.561, 20.224], [4.324, 2.328, 19.493], [6.599, 1.944, 15.228], [9.32, 6.664, 19.905], [4.064, 10.376, 22.442], [0.558, 0.527, 20.238], [9.316, 6.538, 21.947], [2.396, 1.31, 19.791], [7.565, 10.378, 22.444], [5.815, 4.012, 22.146], [7.565, 1.244, 23.919], [2.314, 2.539, 23.542], [0.564, 10.376, 22.442], [9.317, 4.008, 22.142], [7.567, 5.124, 22.423], [0.567, 1.242, 23.918], [4.062, 8.928, 23.962], [9.186, 1.29, 19.776], [4.065, 1.242, 23.917], [5.598, 0.134, 17.775], [4.068, 5.133, 20.253], [5.639, 5.862, 15.011], [0.469, 5.538, 20.175], [5.815, 9.266, 22.154], [7.567, 3.687, 23.956], [5.814, 1.294, 21.96], [5.813, 7.784, 23.533], [3.726, 7.885, 16.688], [5.672, 6.909, 16.712], [10.302, 8.239, 16.738], [4.063, 5.124, 22.425], [2.313, 9.262, 22.151], [7.134, 2.434, 19.324], [9.314, 1.288, 21.961], [0.511, 4.429, 13.981], [7.562, 6.489, 23.897], [2.71, 0.424, 17.989], [1.655, 7.254, 16.861], [2.049, 8.167, 18.604], [1.732, 8.165, 15.052], [4.063, 3.685, 23.958], [0.476, 4.414, 18.436], [6.245, 0.087, 15.81], [3.788, 4.031, 18.564], [5.616, 6.414, 19.897], [10.387, 9.133, 14.762], [4.2, 0.138, 15.204], [8.089, 9.78, 16.286], [7.596, 7.103, 16.966], [10.19, 1.507, 16.474], [2.736, 1.324, 15.989], [8.657, 8.472, 17.307], [0.857, 0.375, 15.851], [9.458, 0.85, 17.891], [0.423, 5.62, 16.256], [4.464, 7.474, 13.329], [2.198, 2.699, 14.252], [3.083, 5.714, 14.866], [1.991, 4.078, 11.885], [9.406, 5.619, 14.675], [5.871, 8.545, 15.42], [3.642, 8.761, 14.649], [6.912, 7.974, 13.654], [9.254, 5.539, 18.268], [3.418, 3.182, 16.664]]}, "structure_after_r2SCAN": {"cell_angstrom": [10.5, 10.5, 29.0], "elements": "O Si O Si O O Si Si O Si O Si O O O O Si O O O O Si Si O O O Si O O O O O Si O O O O Si O O O O Si O O Si Si Si O O O Si O O Si O O O O O O Si Si O O O O O Si Si Si Si O Hf O O Hf O O O Hf Hf O O O Hf O Hf O Hf O O Hf O O O O Hf O O O O O Hf Hf O O Hf Hf O O Hf Hf O Hf O O Hf O O O O O O O O Hf O Hf O Hf O O O O O O Hf O O O Hf Hf Hf In In O O O Ge In Ge O O O O O O O In O In In O O", "tags": "001110000111110001010111100110010101011101101011111100110110000000000011112222222112121111212222121111112121222222222121111222211122121211112111111111111111111111111", "positions_angstrom": [[10.264, 2.8, 5.312], [2.263, 7.018, 6.856], [2.023, 5.579, 17.6], [7.214, 0.314, 11.942], [4.268, 8.759, 9.887], [3.798, 2.827, 8.101], [10.419, 5.594, 7.352], [8.931, 3.667, 5.821], [3.517, 6.931, 5.853], [4.21, 6.091, 13.903], [6.222, 2.864, 9.381], [4.616, 2.573, 9.494], [7.689, 4.283, 11.217], [7.782, 4.43, 14.196], [2.628, 7.058, 8.437], [5.298, 7.05, 7.677], [6.586, 6.3, 8.269], [6.596, 10.236, 13.343], [7.691, 7.498, 8.334], [8.789, 6.513, 10.46], [1.378, 5.684, 6.673], [10.368, 0.709, 12.075], [7.6, 3.164, 15.152], [8.867, 2.501, 9.713], [0.553, 0.4, 10.648], [4.754, 1.205, 6.16], [3.985, 2.627, 6.497], [6.49, 9.968, 10.722], [0.043, 2.314, 12.35], [5.816, 10.239, 8.13], [1.142, 0.468, 5.942], [8.826, 0.163, 12.033], [9.658, 3.0, 8.382], [7.674, 3.76, 16.673], [2.437, 2.69, 5.948], [4.234, 4.966, 12.755], [10.167, 6.987, 8.128], [7.396, 5.853, 11.016], [4.005, 3.653, 10.518], [8.889, 2.136, 15.024], [7.506, 3.908, 5.034], [1.718, 8.475, 10.441], [5.228, 10.084, 9.679], [3.308, 9.922, 7.252], [0.313, 3.27, 16.764], [5.055, 7.336, 6.09], [0.626, 9.523, 9.824], [9.067, 7.49, 9.2], [6.305, 5.874, 9.792], [6.996, 1.879, 11.642], [9.631, 8.879, 9.778], [3.328, 4.807, 11.41], [1.452, 8.335, 6.348], [1.031, 9.946, 8.349], [3.024, 7.662, 9.886], [4.435, 1.003, 9.961], [5.306, 8.948, 5.866], [3.244, 6.299, 10.759], [6.881, 6.59, 12.315], [5.923, 6.235, 5.224], [10.247, 4.506, 8.534], [1.723, 9.815, 6.927], [6.281, 4.722, 5.796], [6.855, 5.044, 7.285], [4.933, 3.802, 5.868], [8.547, 2.899, 7.203], [9.44, 5.187, 6.13], [0.447, 2.175, 7.797], [0.943, 2.064, 6.227], [4.836, 10.209, 6.825], [0.998, 3.455, 12.965], [7.449, 2.892, 10.459], [1.642, 3.46, 19.196], [7.392, 4.432, 18.425], [0.242, 6.839, 23.82], [0.237, 9.28, 23.882], [8.992, 2.892, 23.459], [1.988, 6.888, 21.862], [3.738, 6.838, 23.819], [1.989, 1.64, 21.878], [1.988, 8.134, 23.451], [1.665, 4.532, 15.542], [5.414, 5.354, 17.984], [8.988, 9.613, 22.069], [8.745, 7.854, 14.17], [5.491, 2.892, 23.46], [3.717, 10.614, 20.122], [5.533, 1.244, 19.537], [8.597, 8.674, 18.951], [3.426, 9.45, 18.315], [5.486, 6.892, 21.861], [0.629, 10.329, 13.168], [0.241, 5.475, 22.344], [1.989, 4.358, 22.062], [7.24, 9.281, 23.884], [0.239, 4.037, 23.878], [7.26, 0.39, 20.236], [8.989, 8.136, 23.452], [9.22, 3.506, 19.222], [5.094, 8.238, 18.58], [7.266, 5.851, 20.144], [4.011, 2.61, 19.412], [6.318, 2.173, 15.099], [9.003, 6.95, 19.813], [3.739, 10.727, 22.36], [0.242, 0.821, 20.164], [8.992, 6.888, 21.865], [2.087, 1.584, 19.698], [7.24, 10.728, 22.362], [5.491, 4.363, 22.065], [7.24, 1.595, 23.837], [1.99, 2.89, 23.46], [0.239, 10.727, 22.36], [8.993, 4.358, 22.06], [7.242, 5.475, 22.341], [0.242, 1.593, 23.836], [3.737, 9.279, 23.88], [8.87, 1.574, 19.694], [3.74, 1.593, 23.835], [5.312, 0.414, 17.673], [3.745, 5.436, 20.168], [5.392, 6.045, 15.018], [0.154, 5.84, 20.101], [5.49, 9.617, 22.072], [7.243, 4.037, 23.874], [5.49, 1.644, 21.878], [5.488, 8.135, 23.451], [3.468, 8.146, 16.607], [5.411, 7.183, 16.654], [10.052, 8.51, 16.656], [3.739, 5.474, 22.343], [1.988, 9.613, 22.069], [6.821, 2.73, 19.259], [8.99, 1.639, 21.879], [0.273, 4.625, 13.855], [7.237, 6.84, 23.815], [2.417, 0.7, 17.897], [1.391, 7.512, 16.788], [1.792, 8.442, 18.518], [1.496, 8.382, 14.965], [3.738, 4.036, 23.876], [0.169, 4.68, 18.389], [5.982, 0.319, 15.698], [3.48, 4.301, 18.49], [5.309, 6.693, 19.816], [10.177, 9.383, 14.664], [3.938, 0.328, 15.1], [7.812, 10.046, 16.214], [7.333, 7.369, 16.873], [9.902, 1.781, 16.389], [2.487, 1.546, 15.883], [8.403, 8.732, 17.206], [0.569, 0.646, 15.774], [9.16, 1.152, 17.812], [0.156, 5.892, 16.121], [4.301, 7.607, 13.252], [1.96, 2.915, 14.209], [2.834, 5.925, 14.776], [1.866, 4.212, 11.822], [9.17, 5.861, 14.545], [5.608, 8.765, 15.32], [3.402, 8.936, 14.518], [6.685, 8.123, 13.584], [8.956, 5.815, 18.178], [3.119, 3.424, 16.606]]}, "run_times": ["melt and quench of 2 cells with the learned potential PET-MAD, 64 runs (165 atoms): 2,403 to 6,592 s each on 4 vCPUs (AMD EPYC, Intel Xeon).", "r²SCAN relaxation, 128 runs (165 atoms): 144 to 1,420 s each on 16 vCPUs (AMD EPYC, Intel Xeon).", "HSE06 single point, 4 runs (165 atoms): 436 to 690 s each on 16 vCPUs (AMD EPYC, Intel Xeon)."]}